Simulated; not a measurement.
{"formula": "ZnMo2O7", "space_group": "P2_1", "property": "dielectric response", "method": {"name": "r²SCAN perturbation theory, at 0 K", "program": "dft", "known_error": "In our tests against measurements, in r²SCAN, electronic permittivities under 5, in transition metals' compounds, were typically 10% off (4 crystals), and static ones under 20 were 4% off (85, mostly measured at room temperature)."}, "notes": ["The indices and the reflectance, at normal incidence, hold well below the gap and above the vibrations, and the polarisability is by Clausius and Mossotti's relation. A single permittivity is a mean over directions, and the single index and the reflectance follow from the mean electronic permittivity. The principal indices are listed lowest first, and the birefringence is their spread.", "Tensors have x along a and y in the plane of a and b, and a Born tensor is that of the atom at its site's listed position, with a row for each direction of the field. An element's sites are numbered in the structure's order.", "The listed frequencies are harmonic, at Γ and transverse, with each degenerate set given once. Stability away from Γ wasn't calculated.", "The static permittivity is for a cell that keeps its shape, so it leaves out any part from a piezoelectric strain.", "The remaining notes are on the crystal's structure and ground state.", "In a wide-gap oxide of Ti, V, Nb, Ta, Mo or W, the gap in r²SCAN is typically 0 to 15% below the measured edge of absorption, by our tests."], "caution": "Some of these results are doubtful; see the notes after them.", "structure": {"cell": {"a": 5.303, "b": 8.843, "c": 7.757, "beta": 84.76}, "sites": [["Zn", "2a", 0.148, 0, 0.3988], ["Mo", "2a", 0.3249, 0.4749, 0.8893], ["Mo", "2a", 0.3853, 0.6155, 0.3385], ["O", "2a", 0.0248, 0.5058, 0.8195], ["O", "2a", 0.1965, 0.4894, 0.4658], ["O", "2a", 0.2543, 0.7882, 0.409], ["O", "2a", 0.3099, 0.0889, 0.5983], ["O", "2a", 0.4023, 0.2853, 0.8654], ["O", "2a", 0.3266, 0.5333, 0.1191], ["O", "2a", 0.4558, 0.0772, 0.244]], "relaxed_in": "r²SCAN", "starting_structure": "a calculated one from the Alexandria database"}, "values": {"static_permittivity": 7.11, "electronic_permittivity": 3.13, "ionic_permittivity": 3.98, "refractive_index": 1.77, "principal_refractive_indices": [1.724, 1.751, 1.828], "birefringence": 0.104, "reflectance_below_the_gap": 0.077, "electronic_polarisability_Å3_per_formula_unit": 17.9, "static_permittivity_tensor": [[6.28, 0, -0.01], [0, 8.3, 0], [-0.01, 0, 6.74]], "electronic_permittivity_tensor": [[3.08, 0, 0.06], [0, 2.97, 0], [0.06, 0, 3.33]], "born_charges_e": [{"site": "Zn", "mean": 2.75, "tensor": [[3.33, 0.23, 0.63], [-0.45, 2.1, 0.53], [-0.41, 0.24, 2.83]]}, {"site": "Mo1", "mean": 4.13, "tensor": [[3.86, -0.11, 0.06], [-0.12, 3.69, 0.89], [0.29, 0.41, 4.84]]}, {"site": "Mo2", "mean": 4.93, "tensor": [[4.21, 0.54, -0.51], [0.53, 5.28, -0.25], [0.45, 0.18, 5.29]]}, {"site": "O1", "mean": -1.58, "tensor": [[-2.94, 0.31, -1.03], [0.17, -0.53, 0.09], [-0.88, 0.1, -1.25]]}, {"site": "O2", "mean": -1.69, "tensor": [[-1.76, -0.79, 0.82], [-1.07, -1.49, 0.86], [1.01, 0.77, -1.83]]}, {"site": "O3", "mean": -1.63, "tensor": [[-1.0, 0.74, 0.23], [0.91, -3.06, -0.41], [0.26, -0.39, -0.82]]}, {"site": "O4", "mean": -1.6, "tensor": [[-2.8, -0.42, -0.76], [-0.51, -0.77, -0.59], [-0.91, -0.33, -1.23]]}, {"site": "O5", "mean": -1.47, "tensor": [[-0.71, 0.83, 0.29], [0.86, -2.92, -0.65], [0.2, -0.5, -0.79]]}, {"site": "O6", "mean": -2.46, "tensor": [[-0.58, -0.29, -0.53], [-0.52, -1.39, -2.03], [-0.91, -1.79, -5.42]]}, {"site": "O7", "mean": -1.38, "tensor": [[-1.61, 0.51, 0.79], [0.4, -0.91, -0.38], [0.91, -0.47, -1.61]]}], "infrared_active_frequencies_cm-1": [21, 50, 62, 76, 91, 92, 103, 106, 113, 127, 143, 146, 159, 164, 171, 174, 183, 207, 207, 217, 223, 225, 248, 253, 259, 280, 286, 288, 311, 321, 324, 330, 335, 343, 344, 368, 370, 381, 391, 400, 409, 427, 428, 780, 795, 813, 819, 852, 864, 865, 889, 904, 948, 975, 977, 987, 988], "permittivity_that_each_adds": [0.01, 0.45, 0.0, 0.58, 0.06, 0.0, 0.02, 0.06, 0.16, 0.03, 0.03, 0.05, 0.0, 0.45, 0.01, 0.0, 0.0, 0.05, 0.21, 0.12, 0.0, 0.15, 0.1, 0.01, 0.0, 0.02, 0.01, 0.0, 0.04, 0.02, 0.01, 0.02, 0.0, 0.08, 0.03, 0.08, 0.03, 0.02, 0.02, 0.02, 0.01, 0.0, 0.02, 0.12, 0.43, 0.01, 0.03, 0.16, 0.23, 0.01, 0.01, 0.0, 0.0, 0.0, 0.0, 0.0, 0.0], "other_optical_frequencies_cm-1": [], "highest_polar_longitudinal_frequency_cm-1": 996}, "ground_state": {"method": "r²SCAN", "program": "dft", "energy_above_hull_meV_per_atom": 52, "magnetic_order": "none"}, "notes_on_the_results": {"notes": ["Of the 3.98 that the ions add to the mean permittivity, 0.58 comes from the vibration at 76 cm⁻¹ (kinetic energy 48% O, 40% Mo and 12% Zn), 0.45 from that at 50 cm⁻¹ (46% Mo, 31% O and 23% Zn) and 0.45 from that at 164 cm⁻¹ (54% O and 37% Zn). The polar vibrations' mean frequency, weighted by what each adds and taken over inverse squares, is 107 cm⁻¹. That leaves out those under 50 cm⁻¹, which together add only 0.01.", "The lowest optical vibration's kinetic energy is 40% O, 39% Mo and 21% Zn, and the highest one's 97% O.", "The lowest vibration at Γ, at 21 cm⁻¹, is too near zero to tell whether the crystal would distort.", "The remaining notes are on the crystal's structure and ground state.", "The crystal's relaxation moved far from the starting structure."]}, "run_times": {"this_property": ["r²SCAN DFPT Γ-point phonons, permittivity and Born charges with their ground state (20 atoms, 36 k-points, further k-points of its own for the field's response): 78 s on 16 vCPUs (AMD EPYC)."]}}